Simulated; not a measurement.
{"material": "amorphous In₃₈Zn₃₇Al₂₅ oxide", "family": "amorphous oxide semiconductors", "design": {"base": "In", "second": "Al", "second_percent": 25, "third": "Zn", "third_percent": 37, "fourth": null, "fourth_percent": 0}, "nominal_atomic_percent": {"Al": 10.8, "In": 16.41, "O": 56.8, "Zn": 15.98}, "method": "One cell of this glass, which learned potentials quenched from the melt and DFT then relaxed. One cell's values scatter about the glass's. Springs kept the hot anions from pairing. So fast a quench leaves more disorder than a real glass has, and the composition may really crystallise or unmix. VASP then calculated the cells in r²SCAN+rVV10 at one k-point, without spin. A cell counts as relaxed if no force is over 0.15 eV/Å. A learned potential proposes how the ions follow a strain or a field, and directions in which it slides are pinned. That can leave one cell's modulus a fifth too high. The moduli are Voigt's averages, an upper bound. Neighbours are counted within 1.32 times the cation's usual distance to its three nearest anions, and their means are over the cations. The mean bond length averages each kind of bond's median. The formation energy is from the elements' crystals and molecules, whose runs had their own cutoff and k-meshes, with no correction. The electrons' responses are plain r²SCAN's. The spectrum is of independent electrons on a finer mesh, with the empty bands raised by HSE06's shift. Tauc's line is fitted where α is 30,000 to 200,000 per cm, and no gap is given where it ends well below the cells' lowest transitions. The index is at 633 nm, from ε∞ in a finite field, with that spectrum's dispersion.", "check_against_measurements": {"summary": "Against measurements on dense films and bulk glasses of oxides and oxynitrides, this method's mean error, and its root-mean-square error in a change, were: density 1% low and 5% (45 cases); Young's modulus 18% low and 21% (29 cases); index 1% high and 3% (34 cases); dielectric constant κ 3% low and 37% (76 cases); Tauc gap 13% low and 23% (31 cases, and 1 with no value). Over amorphous materials of all sorts, they were 1% high and 2% for 50 bond lengths, and 1% high and 13% for 53 coordination numbers. No formation energy or thermal conductivity was compared.", "properties": {"density": {"bar": "met", "least_change_taken_as_resolved": "12%"}, "Young's modulus": {"bar": "missed, with an error in a change of 21% (23% among films), against a bar of 11% and 64% for predicting no change", "least_change_taken_as_resolved": "26%"}, "refractive index": {"bar": "missed, with an error in a change of 4.1% among films, against a bar of 3.5% and 19% for predicting no change", "least_change_taken_as_resolved": "7%"}, "dielectric constant κ": {"bar": "missed, with an error in a change of 37% (45% among films), against a bar of 15% and 90% for predicting no change", "least_change_taken_as_resolved": "57%"}, "mean bond length": {"bar": "missed, with an error in a change of 2.7% among films, against a bar of 2% and 22% for predicting no change", "least_change_taken_as_resolved": "4%"}, "mean coordination number": {"bar": "missed, with an error in a change of 13% (15% among films), against a bar of 10% and 69% for predicting no change", "least_change_taken_as_resolved": "17%"}}}, "atoms_in_the_cell": {"Al": 11, "In": 17, "O": 58, "Zn": 16}, "density_g_per_cm3": 5.424, "youngs_modulus_gpa": 101.354, "mean_coordination": 4.591, "mean_bond_length_angstrom": 2.006, "formation_energy_ev_per_atom": -2.097, "bulk_modulus_gpa": 93.543, "shear_modulus_gpa": 38.409, "failures": [], "structure_from_the_learned_potential": {"cubic_cell_side_angstrom": 10.954, "positions_angstrom": {"Al": [[0.171, 10.342, 9.267], [9.611, 0.344, 5.281], [2.842, 7.006, 6.195], [7.137, 1.57, 1.859], [0.579, 5.08, 0.06], [1.713, 3.376, 2.536], [6.766, 8.176, 4.046], [6.87, 7.296, 10.007], [10.222, 1.559, 2.504], [2.697, 4.21, 5.336], [3.105, 2.883, 9.327]], "In": [[9.461, 6.976, 2.02], [7.381, 4.591, 3.613], [6.503, 0.351, 4.66], [8.335, 1.469, 9.566], [3.094, 10.383, 9.513], [8.092, 9.736, 1.53], [3.548, 6.313, 10.519], [5.707, 4.13, 0.317], [0.774, 9.823, 1.485], [6.512, 6.524, 6.705], [3.819, 0.939, 1.227], [7.914, 9.415, 7.106], [4.782, 2.887, 3.635], [1.432, 6.667, 3.099], [8.56, 4.585, 8.82], [4.564, 6.422, 3.259], [3.411, 0.949, 6.574]], "O": [[6.819, 10.947, 2.672], [8.043, 0.839, 5.902], [0.833, 8.752, 3.276], [1.368, 3.71, 0.859], [4.235, 10.41, 7.794], [6.472, 8.038, 8.393], [3.371, 8.115, 9.454], [2.94, 10.143, 2.128], [0.346, 2.651, 3.356], [8.458, 7.39, 6.584], [8.213, 5.359, 1.883], [9.083, 2.713, 8.05], [10.564, 1.599, 6.033], [6.837, 2.5, 3.556], [4.137, 2.462, 7.97], [0.34, 0.879, 1.304], [10.389, 0.932, 9.644], [4.489, 7.027, 6.743], [7.584, 0.536, 0.332], [5.404, 4.681, 2.48], [8.797, 2.328, 1.842], [5.433, 8.313, 2.921], [7.526, 10.721, 8.631], [6.936, 8.632, 0.176], [10.205, 5.514, 7.581], [1.35, 0.059, 8.062], [8.609, 4.338, 5.218], [5.664, 6.153, 10.607], [1.413, 3.149, 8.809], [2.023, 10.768, 5.265], [8.333, 8.377, 3.27], [10.133, 4.285, 10.37], [7.464, 3.398, 10.344], [10.531, 8.836, 8.639], [6.488, 6.456, 4.522], [3.287, 7.001, 1.583], [2.8, 1.448, 10.38], [3.855, 4.187, 10.248], [8.389, 6.499, 9.67], [4.481, 4.255, 5.266], [3.069, 2.266, 2.656], [5.538, 2.185, 1.253], [1.328, 9.688, 10.438], [1.488, 5.985, 9.749], [10.416, 6.632, 4.091], [6.632, 9.307, 5.401], [0.327, 6.2, 1.386], [2.277, 2.611, 5.808], [4.733, 1.224, 4.991], [4.646, 10.291, 0.036], [9.88, 8.835, 1.068], [2.983, 7.39, 4.434], [9.772, 0.243, 3.562], [2.125, 5.409, 6.454], [6.713, 4.687, 7.591], [9.944, 9.7, 5.935], [2.233, 4.707, 3.632], [1.772, 8.088, 7.015]], "Zn": [[2.573, 9.499, 3.946], [8.736, 2.726, 6.149], [5.196, 3.723, 7.064], [1.125, 1.533, 4.75], [4.607, 8.532, 7.929], [1.406, 7.852, 8.954], [6.381, 10.234, 10.106], [0.166, 1.917, 7.88], [10.086, 8.574, 4.362], [4.347, 8.863, 1.417], [0.925, 9.737, 6.579], [0.78, 2.064, 10.752], [9.696, 5.854, 5.716], [1.022, 4.902, 8.027], [8.871, 3.925, 0.778], [9.557, 7.259, 8.312]]}}, "structure_relaxed_by_dft": {"cubic_cell_side_angstrom": 10.894, "positions_angstrom": {"Al": [[10.862, 10.294, 9.147], [9.603, 0.308, 5.178], [2.799, 7.004, 6.235], [7.108, 1.552, 1.874], [0.61, 5.035, 0.054], [1.734, 3.349, 2.519], [6.728, 8.144, 4.049], [6.882, 7.264, 10.008], [10.193, 1.506, 2.428], [2.711, 4.201, 5.317], [3.108, 2.846, 9.285]], "In": [[9.367, 6.912, 1.921], [7.355, 4.584, 3.615], [6.495, 0.315, 4.682], [8.214, 1.492, 9.461], [2.972, 10.316, 9.465], [8.056, 9.707, 1.535], [3.582, 6.229, 10.538], [5.719, 4.106, 0.359], [0.775, 9.696, 1.398], [6.497, 6.552, 6.686], [3.783, 0.925, 1.222], [7.998, 9.43, 7.174], [4.791, 2.869, 3.615], [1.408, 6.616, 3.074], [8.545, 4.587, 8.764], [4.518, 6.379, 3.33], [3.427, 0.962, 6.531]], "O": [[6.738, 10.876, 2.677], [8.068, 0.791, 5.875], [0.824, 8.685, 3.215], [1.429, 3.695, 0.847], [4.084, 10.317, 7.741], [6.518, 8.011, 8.401], [3.469, 8.069, 9.519], [2.891, 10.034, 2.03], [0.355, 2.607, 3.29], [8.449, 7.347, 6.557], [8.119, 5.302, 1.835], [9.066, 2.727, 7.958], [10.555, 1.565, 5.923], [6.851, 2.489, 3.559], [4.156, 2.439, 7.937], [0.39, 0.826, 1.24], [10.27, 0.98, 9.604], [4.451, 7.03, 6.774], [7.554, 0.536, 0.34], [5.37, 4.667, 2.491], [8.768, 2.301, 1.819], [5.34, 8.3, 2.988], [7.199, 10.848, 8.491], [6.817, 8.598, 0.249], [10.189, 5.549, 7.594], [1.227, 0.024, 8.009], [8.585, 4.337, 5.204], [5.683, 6.105, 10.584], [1.429, 3.107, 8.735], [2.094, 10.696, 5.195], [8.268, 8.299, 3.215], [10.138, 4.178, 10.296], [7.433, 3.389, 10.257], [9.723, 9.154, 8.518], [6.451, 6.425, 4.516], [3.259, 6.923, 1.632], [2.745, 1.411, 10.313], [3.869, 4.13, 10.216], [8.425, 6.473, 9.727], [4.49, 4.266, 5.239], [3.056, 2.209, 2.687], [5.51, 2.176, 1.281], [1.134, 9.41, 10.189], [1.54, 5.925, 9.705], [10.343, 6.537, 4.018], [6.66, 9.231, 5.442], [0.315, 6.171, 1.339], [2.289, 2.601, 5.776], [4.751, 1.238, 4.983], [4.577, 10.262, 0.003], [9.805, 8.767, 1.002], [2.921, 7.369, 4.477], [9.678, 0.191, 3.45], [2.129, 5.386, 6.439], [6.7, 4.715, 7.581], [9.983, 9.618, 5.806], [2.242, 4.675, 3.619], [1.652, 8.011, 7.102]], "Zn": [[2.597, 9.401, 3.87], [8.72, 2.692, 6.065], [5.208, 3.723, 7.045], [1.191, 1.51, 4.663], [4.681, 8.525, 7.971], [1.564, 7.766, 9.02], [6.315, 10.209, 10.054], [0.146, 1.911, 7.793], [10.018, 8.482, 4.274], [4.422, 8.802, 1.364], [0.966, 9.696, 6.474], [0.709, 2.106, 10.642], [9.634, 5.882, 5.712], [1.04, 4.857, 7.982], [8.85, 3.884, 0.759], [9.565, 7.27, 8.31]]}}, "run_times": ["melt and quench on the learned potential PET-MAD-S 1.6 (with VASP's single points, to correct its pressure), 6 runs (97 to 104 atoms): 1,626 to 4,193 s each on 16 vCPUs (AMD EPYC, Intel Xeon).", "r²SCAN+rVV10 relaxation in VASP, 6 runs (97 to 104 atoms): 877 to 5,707 s each on 16 vCPUs (AMD EPYC, Intel Xeon).", "r²SCAN response to a field in VASP, 4 runs (102 to 104 atoms): 2,342 to 3,354 s each on 16 vCPUs (AMD EPYC).", "r²SCAN+rVV10 force constants in VASP, 4 runs (102 to 104 atoms): 1,301 to 1,689 s each on 16 vCPUs (AMD EPYC, Intel Xeon).", "r²SCAN+rVV10 elastic constants in VASP, 5 runs (102 to 104 atoms): 2,729 to 5,075 s each on 16 vCPUs (AMD EPYC).", "HSE06 levels in VASP, 4 runs (102 to 104 atoms): 277 to 654 s each on 16 vCPUs (AMD EPYC).", "r²SCAN optical spectrum in VASP, 4 runs (102 to 104 atoms): 1,483 to 2,506 s each on 16 vCPUs (AMD EPYC).", "r²SCAN+rVV10 elastic constants in VASP, with no result: 2,570 s on 16 vCPUs (AMD EPYC)."]}